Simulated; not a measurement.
{"formula": "Zr8Ni3Ag", "space_group": "P4/mmm", "property": "magnetic moments under pressure", "method": {"name": "r²SCAN, from cells of slightly less and more volume with the shape and atoms relaxed, at 0 K", "program": "dft", "known_error": "In our tests of r²SCAN on three strongly magnetic metals, the net moment's fall with pressure was within 12% of the measured one in two of them, but three times too small in YFe₂, and in 29 crystals whose d ln m/d ln V was 1 or more, another meta-GGA found no magnetic order in half, and typically differed by a factor of two in the rest."}, "caution": "The crystal's structure or ground state is in some doubt; see the notes after the results.", "structure": {"cell": {"a": 3.231, "c": 22.062}, "sites": [["Zr", "2g", 0, 0, 0.1686], ["Zr", "2g", 0, 0, 0.314], ["Zr", "2h", 0.5, 0.5, 0.0727], ["Zr", "2h", 0.5, 0.5, 0.41], ["Ni", "1a", 0, 0, 0], ["Ni", "2h", 0.5, 0.5, 0.2423], ["Ag", "1b", 0, 0, 0.5]], "relaxed_in": "r²SCAN", "starting_structure": "a guess, made by putting other elements into another crystal's structure, and relaxing or resizing it with learned potentials"}, "values": {"log_moment_slope_with_log_volume": 5.76, "hydrostatic_bulk_modulus_GPa": 119}, "ground_state": {"method": "r²SCAN", "program": "dft", "energy_above_hull_meV_per_atom": 47, "magnetic_order": "antiferromagnetic", "kind_of_order_is_decided_in_this_method": false}, "notes_on_the_results": {"notes": ["With 2% less and more volume (steps of 0.02 in ln V), and the shape and atoms relaxed, in the same magnetic order, the pressure changes by +2.47 and −2.28 GPa, which is a bulk modulus of 119 GPa. Each 1% of volume changes a by 0.29% and c by 0.41%.", "The integral of the spin density's size, which is 0.11 μB per atom, changes by −12.27% when squeezed and by +10.75% when stretched, so d ln m/d ln V is 5.76.", "The remaining notes are on the crystal's structure and ground state.", "The magnetic order is undecided, since the lowest states are too close to rank with confidence. Only some starts reach its moments, and DFT often gives such a metal moments that the real one lacks, so this one's may not be real."]}, "run_times": {"this_property": ["r²SCAN relaxation in a fixed cell, 5 runs (24 atoms, 256 k-points, spin-polarised): from 1.8 min (1 step) to 4.6 min (3 steps) on 16 vCPUs, summing to 14 min."]}}